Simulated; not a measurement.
{"formula": "Sn3TeSe2", "space_group": "Immm", "property": "relaxed structure and formation energy", "method": {"name": "r²SCAN+rVV10", "program": "our DFT code"}, "notes": ["A learned potential took the relaxation's first steps, and DFT finished it. No distortion of lower symmetry was looked for, except any that an order of spins or orbitals brings, so the crystal may be unstable against one.", "The values with spin–orbit coupling rest on a further run, with no atom moved. All the others leave it out. In our tests on six compounds, our DFT code and VASP differed by 0.01 eV per atom on average in the coupling's effect on the formation energy.", "The hull is built from a list of measured and predicted phases of these elements, in the same method. Most of those were relaxed by a learned potential and then loosely by DFT, which in a few left the potential's cell as it was.", "A label such as Sn1 counts that element's sites, in the structure's order.", "The formation energy is relative to grey Sn, trigonal Te and trigonal Se.", "Its two gaps alone don't show whether spin–orbit coupling has inverted the bands."], "caution": "Some of these results are doubtful; see the notes after them.", "values": {"formation_energy_eV_per_atom": -0.367, "energy_above_hull_meV_per_atom": 46, "cohesive_energy_eV_per_atom": 3.42, "band_gap_eV": 0.0, "states_at_fermi_level_per_eV_per_atom": 0.02, "unenhanced_sommerfeld_coefficient_mJ_per_K2_per_mol_of_atoms": 0.05, "density_g_per_cm3": 6.24, "volume_Å3_per_atom": 28.46, "magnetic_order": "none", "formation_energy_with_spin_orbit_eV_per_atom": -0.356, "band_gap_with_spin_orbit_eV": 0.16, "dimensions_of_bonding": 3, "is_polar": false, "nearest_neighbours_Å": {"Sn–Se": 2.99, "Sn–Te": 3.06}, "neighbours": {"Sn1": "4 Se at 3.01 Å and 2 Te at 3.06 Å [SnSe₄Te₂ octahedron]", "Sn2": "4 Se (2 at 2.99 and 2 at 3.07 Å) and 2 Te at 3.14 Å [SnSe₄Te₂ octahedron]", "Te": "6 Sn (2 at 3.06 and 4 at 3.14 Å)", "Se": "6 Sn (2 at 2.99, 2 at 3.01 and 2 at 3.07 Å)"}, "lowest_mixture_of_other_formulas": [{"formula": "SnSe", "space_group": "Pnma", "share_of_atoms": 0.667, "formation_energy_eV_per_atom": -0.478, "structure_is_from": "the Materials Project"}, {"formula": "SnTe", "space_group": "Fm-3m", "share_of_atoms": 0.333, "formation_energy_eV_per_atom": -0.283, "structure_is_from": "the Materials Project"}], "energy_above_that_mixture_meV_per_atom": 46}, "structure": {"cell": {"a": 4.314, "b": 6.13, "c": 12.916}, "sites": [["Sn", "2a", 0, 0, 0], ["Sn", "4i", 0, 0, 0.3234], ["Te", "2d", 0.5, 0, 0.5], ["Se", "4j", 0.5, 0, 0.1628]], "relaxed_in": "r²SCAN+rVV10", "before_relaxation": {"source": "a calculated one from the Alexandria database", "space_group": "Immm", "cell": {"a": 4.359, "b": 6.195, "c": 13.086}, "sites": [["Sn", "2a", 0, 0, 0], ["Sn", "4i", 0, 0, 0.3233], ["Te", "2d", 0.5, 0, 0.5], ["Se", "4j", 0.5, 0, 0.1634]]}}, "notes_on_the_results": {"notes": ["The states at the Fermi level are averaged over about 0.1 eV. Its bands overlap so little that this average may be what gives it most of them, so they and the Sommerfeld coefficient are only rough.", "Through its 2 Te and 4 Se, each Sn shares edges with 12 Sn, and corners with 6 Sn (Sn–Se/Te–Sn 173 to 180°).", "Another structure of this formula, one from OQMD in space group P-3m1, lies 13 meV per atom below the crystal. That structure has a formation energy of −0.380 eV per atom and 28.3 Å³ per atom, and is listed with 6 atoms in its primitive cell. On its own mesh of k-points, that structure's gap is 0.5 eV in r²SCAN+rVV10 (a full calculation, which looks between those k-points, may find it up to 1 eV narrower, or closed).", "No moments survive from a start with parallel spins.", "Any gap is under 0.05 eV, as the valence and conduction bands touch or nearly do.", "Its bands, in r²SCAN+rVV10, touch or overlap only slightly, and that functional can close a real gap."], "on_the_method": {"known_error": "On compounds with a large volume per atom in our tests, it missed measured formation enthalpies by 0.06 eV per atom and volumes by 1.7% on average. Its competing phases and elements may have used any of our builds. Put on one zero, their energies agreed within 0.13 meV per atom in nine of ten, but about one magnetic run in fifty ended in another state."}}, "run_times": {"relaxation_and_ground_state": ["The learned potential PET-MAD, first guess at the structure, which DFT may not use (6 atoms): 16 s on 4 vCPUs (AMD EPYC).", "Our DFT code, r²SCAN+rVV10 single point, 2 runs (6 atoms): 6 s (48 k-points, spin-polarised) and 7 s (240 k-points) on 4 vCPUs.", "Our DFT code, r²SCAN+rVV10 relaxation (6 atoms, 120 k-points, 6 steps): 13 s on 4 vCPUs (Intel Xeon).", "Our DFT code, r²SCAN+rVV10 single point with band energies, 2 runs (6 atoms, 135 k-points): 5 s (bands at 137 k-points) and 24 s (bands at 713 k-points) on 16 vCPUs.", "Our DFT code, r²SCAN+rVV10 single point with band energies, 3 runs (6 atoms, 135 k-points): from 12 s (bands at 79 k-points) to 14 s (bands at 71 k-points) on 4 vCPUs, summing to 38 s.", "Our DFT code, r²SCAN+rVV10 single point with density of states (6 atoms, 135 k-points, 1,080-point k-mesh for the density of states): 8 s on 16 vCPUs (AMD EPYC).", "Our DFT code, r²SCAN+rVV10+SOC single point with density of states (6 atoms, 135 k-points, 1,080-point k-mesh for the density of states): 17 s on 16 vCPUs (AMD EPYC).", "Our DFT code, r²SCAN+rVV10+SOC single point with band energies, 2 runs (6 atoms, 135 k-points): 8 s (bands at 11 k-points) and 37 s (with a search for the band edges over many further k-points) on 16 vCPUs (AMD EPYC).", "Together these used 32 vCPU-minutes."]}}